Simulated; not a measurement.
{"formula": "RhGa", "space_group": "Pm-3m", "property": "optical response and colour of a metal", "method": {"name": "r²SCAN", "program": "dft", "known_error": "In our tests on 21 metals, its reflectance near 633 nm missed the measured one by 4 percentage points in the median, but by 19 to 28 in copper, TiN and AuAl₂, and in an earlier test by 38 in VN."}, "notes": ["The spectrum is that of independent particles, without local fields or spin–orbit coupling. The free electrons' damping isn't calculated, but taken as 0.1 eV. The transitions between bands are smeared by 0.1 eV, and their lifetimes, which would smooth peaks and dips, are left out.", "A reflectance is a flat surface's at normal incidence, and the colour is that of its mirror reflection in daylight. They and ε are means over polarisations. The film is free-standing and has that mean ε, and the sunlight is AM1.5G. The sphere is far smaller than the wavelength, and a value for a range is a mean over photon energy. The dip is the lowest clear local minimum from 390 to 750 nm, and its place is only rough.", "The lowest plasmon is taken as the first energy at which ε₁ rises through zero with an ε₂ under 2, or under 5 if that zero is sharp. The strongest peak of energy loss can lie far higher. Over 8 eV ε₁ often grazes zero, so the plasmon can be many eV wide, and another zero could have counted. Its energy hasn't been tested against measurement."], "values": {"unscreened_plasma_energy_of_free_electrons_eV": 5.28, "lowest_plasmon_eV": 19.51, "interband_onset_eV": null, "reflectance_percent": {"450 nm": 48, "550 nm": 47, "633 nm": 42, "650 nm": 42}, "permittivity_at_633_nm": {"ε1": 5.4, "ε2": 13}, "dip_in_reflectance": {"wavelength_nm": 640, "reflectance_percent": 42}, "interband_ε2": {"0.5 eV": 8.4, "0.75 eV": 16, "1 eV": 20, "1.25 eV": 19, "1.5 eV": 17, "2 eV": 13, "3 eV": 12, "5 eV": 4.6}, "colour_CIELAB": {"L*": 73, "a*": -4, "b*": -2, "C*": 5}, "sunlight_absorbed_by_an_opaque_piece_percent": 47, "daylight_through_a_10_nm_film_percent": 27, "absorption_of_a_small_sphere_in_water_um2_per_um3": {"400 to 700 nm": 15, "700 to 1350 nm": 7.7}, "mean_interband_ε2_from_800_to_2500_nm": 17}, "structure": {"cell": {"a": 3.003}, "sites": [["Rh", "1a", 0, 0, 0], ["Ga", "1b", 0.5, 0.5, 0.5]], "relaxed_in": "r²SCAN", "starting_structure": "a measured one from the Crystallography Open Database"}, "ground_state": {"method": "r²SCAN", "program": "dft", "energy_above_hull_meV_per_atom": 0, "magnetic_order": "none"}, "notes_on_the_results": {"notes": ["The mean ε₁ first rises through zero at 1.62 eV, but with an ε₂ of 15 that is too damped to count as a plasmon. The lowest zero that is sharp, or has little loss, is the plasmon at 19.51 eV.", "Up to 8 eV, the mean ε₂ of the transitions between bands has local peaks of 20 at 1.0 eV, 18 at 2.4 eV, 14 at 6.2 eV and 11 at 7.0 eV. It is already over 1 at 0.3 eV, the lowest energy that is looked at, so no onset is given. A clear window, in which it stays under 1 just above the plasmon, is looked for only where the plasmon lies under 5 eV.", "Between 0.5 and 5 eV, a small sphere of it in water absorbs with its most prominent peak at 4.41 eV, where its cross-section for each volume is 59 μm² per μm³ and ε is −0.02 + 6.0i. The sphere's plasmon needs ε₁ near −3.5 and a small ε₂."]}, "run_times": {"this_property": ["r²SCAN single point with independent-particle optics (2 atoms, 2,000 k-points, 15 empty bands): 11 s on 4 vCPUs (Intel Xeon)."]}}